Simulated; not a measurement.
{"formula": "MgCd2O3", "space_group": "P-3m1", "property": "band gap under pressure", "method": {"name": "r²SCAN, from cells of slightly less and more volume with the shape and atoms relaxed, at 0 K", "program": "dft", "known_error": "In our tests of r²SCAN on nine mostly stiff crystals without moments, the gap's dE/d ln V was on average 1.0 eV from the measured one and its dE/dP 7 meV per GPa, though a soft crystal's error per GPa can be many times that."}, "notes": ["The remaining notes are on the crystal's structure and ground state.", "The gap of an oxide of Zn, Cd, In or tetravalent Sn in r²SCAN is often half the real one."], "values": {"gap_slope_with_pressure_meV_per_GPa": 20.2, "gap_slope_with_log_volume_eV": -3.05, "least_direct_gap_slope_with_log_volume_eV": -3.47, "hydrostatic_bulk_modulus_GPa": 151}, "structure": {"cell": {"a": 3.197, "c": 8.001}, "sites": [["Mg", "1a", 0, 0, 0], ["Cd", "2d", "1/3", "2/3", 0.3234], ["O", "1b", 0, 0, 0.5], ["O", "2d", "1/3", "2/3", 0.858]], "relaxed_in": "r²SCAN", "starting_structure": "a calculated one from the Open Quantum Materials Database"}, "ground_state": {"method": "r²SCAN", "program": "dft", "energy_above_hull_meV_per_atom": 52, "band_gap_eV": 1.25, "magnetic_order": "none"}, "notes_on_the_results": {"notes": ["With 2% less and more volume (steps of 0.02 in ln V), and the shape and atoms relaxed, the pressure changes by +3.16 and −2.89 GPa, which is a bulk modulus of 151 GPa. Each 1% of volume changes a by 0.36% and c by 0.28%.", "The r²SCAN gap changes by +61 meV when squeezed and by −61 meV when stretched, so dE/d ln V is −3.05 eV and dE/dP is 20.2 meV per GPa.", "The least direct gap changes by +70 meV when squeezed and by −69 meV when stretched, so its dE/d ln V is −3.47 eV and its dE/dP is 23.0 meV per GPa."]}, "run_times": {"this_property": ["r²SCAN relaxation in a fixed cell, 5 runs (6 atoms, 576 k-points): from 7 s (1 step) to 13 s (4 steps) on 4 vCPUs (AMD EPYC), summing to 49 s.", "r²SCAN single point with band energies, 3 runs (6 atoms, 144 k-points, bands at 51 k-points): 6 s each on 4 vCPUs (AMD EPYC), summing to 18 s.", "Together these used 4.5 vCPU-minutes."]}}